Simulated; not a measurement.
{"formula": "RbPbBiO3", "space_group": "P2_1/m", "property": "spin–orbit splittings at the band edges", "method": {"name": "r²SCAN with spin–orbit coupling", "program": "dft", "known_error": "In our tests on 11 semiconductors with no atom heavier than tellurium, r²SCAN's split-off energies were typically 5% under the measured ones (in Carrier and Wei, arXiv:cond-mat/0403409), while its gaps are usually too narrow, and its spin splittings have had only one test against measurement (Sakano et al., arXiv:1205.3005)."}, "notes": ["The bands, and so the gap, were made self-consistent with spin–orbit coupling, with no atom moved.", "The crystal has an inversion, which with time reversal keeps every level twofold, so no band's spins are split.", "Coordinates of k are in the reciprocal axes of the conventional cell.", "The remaining notes are on the crystal's structure and ground state.", "The gap in r²SCAN is typically 20 to 30% too narrow, by our tests.", "With spin–orbit coupling a gap in r²SCAN is usually too narrow, so it needn't be nearer the real one than the gap without."], "values": {"r²SCAN_gap_without_the_coupling_eV": 1.88, "r²SCAN_gap_with_the_coupling_eV": 1.77, "valence_top_at": "near k = (0, 0.14, 0)", "conduction_bottom_at": "zone-boundary point k = (0.5, 0, −0.5)", "valence_spin_splitting_meV": 0, "valence_spin_splitting_coefficient_α_eV_Å": 0, "conduction_spin_splitting_meV": 0, "conduction_spin_splitting_coefficient_α_eV_Å": 0}, "structure": {"cell": {"a": 6.241, "b": 3.524, "c": 11.265, "beta": 94.15}, "sites": [["Rb", "2e", 0.227, 0.25, 0.2441], ["Pb", "2e", 0.7723, 0.25, 0.4235], ["Bi", "2e", 0.2966, 0.25, 0.911], ["O", "2e", 0.0155, 0.25, 0.6087], ["O", "2e", 0.6849, 0.25, 0.2117], ["O", "2e", 0.6303, 0.25, 0.9354]], "relaxed_in": "r²SCAN", "starting_structure": "a calculated one from the Alexandria database"}, "ground_state": {"method": "r²SCAN", "program": "dft", "energy_above_hull_meV_per_atom": 34, "magnetic_order": "none"}, "notes_on_the_results": {"notes": ["Without the coupling, neither edge is a threefold level that lies clear of the other bands, so no split-off energy is given."]}, "run_times": {"this_property": ["r²SCAN+SOC single point with band energies (12 atoms, 40 k-points, with a search for the band edges over many further k-points): 23 s on 16 vCPUs (Intel Xeon)."]}}